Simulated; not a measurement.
{"formula": "K2SrHfTe4", "space_group": "P2/m", "property": "relaxed structure and formation energy", "method": {"name": "r²SCAN+rVV10", "program": "dft"}, "notes": ["A learned potential took the relaxation's first steps, and DFT finished it. No distortion of lower symmetry was looked for, except any that an order of spins or orbitals brings, so the crystal may be unstable against one.", "The values with spin–orbit coupling rest on a further run, with no atom moved. All the others leave it out.", "The hull is built from a list of measured and predicted phases of these elements, in the same method. Most of those were relaxed by a learned potential and then loosely by DFT, which in a few left the potential's cell as it was.", "In our tests the cohesive energies of 22 transition metals missed by 0.4 eV per atom on average, and a compound carries its elements' errors in proportion.", "A label such as K1 counts that element's sites, in the structure's order.", "Our list of phases has no other structure of this formula, so none was compared.", "Without spin–orbit coupling, a narrow gap in r²SCAN+rVV10 of a compound of Sb, Te, Hg or Tl can be too wide as well as too narrow.", "With spin–orbit coupling a gap in r²SCAN+rVV10 is usually too narrow, so it needn't be nearer the real one than the gap without."], "caution": "Some of these results are doubtful; see the notes after them.", "values": {"formation_energy_eV_per_atom": -1.359, "energy_above_hull_meV_per_atom": 33, "cohesive_energy_eV_per_atom": 3.92, "band_gap_eV": 0.64, "gap_is_direct": true, "least_direct_gap_eV": 0.64, "density_g_per_cm3": 5.03, "volume_Å3_per_atom": 35.26, "magnetic_order": "none", "formation_energy_with_spin_orbit_eV_per_atom": -1.352, "band_gap_with_spin_orbit_eV": 0.47, "least_direct_gap_with_spin_orbit_eV": 0.47, "dimensions_of_bonding": 3, "is_polar": false, "nearest_neighbours_Å": {"Hf–Te": 2.89, "Sr–Te": 3.24, "K–Te": 3.37}, "neighbours": {"K1": "6 Te (4 at 3.63 and 2 at 3.68 Å) [KTe₆ octahedron, angles 75 to 105°]", "K2": "6 Te (2 at 3.37 and 4 at 3.38 Å) [KTe₆ octahedron, angles 75 to 105°]", "Sr": "6 Te (4 at 3.24 and 2 at 3.26 Å) [SrTe₆ octahedron, angles 80 to 100°]", "Hf": "6 Te (2 at 2.89 and 4 at 2.98 Å) [HfTe₆ octahedron, angles 84 to 96°]", "Te1": "1 Hf at 2.89 Å, 2 Sr at 3.24 Å and 3 K (2 at 3.38 and 1 at 3.68 Å)", "Te2": "2 Hf at 2.98 Å, 1 Sr at 3.26 Å and 3 K (1 at 3.37 and 2 at 3.63 Å)"}, "lowest_mixture_of_other_formulas": [{"formula": "K2HfTe3", "space_group": "C2/m", "share_of_atoms": 0.75, "formation_energy_eV_per_atom": -1.176, "structure_is_from": "OQMD"}, {"formula": "SrTe", "space_group": "Fm-3m", "share_of_atoms": 0.25, "formation_energy_eV_per_atom": -2.04, "structure_is_from": "the Materials Project"}], "energy_above_that_mixture_meV_per_atom": 33}, "structure": {"cell": {"a": 7.926, "b": 4.41, "c": 8.433, "beta": 106.87}, "sites": [["K", "1a", 0, 0, 0], ["K", "1e", 0.5, 0.5, 0], ["Sr", "1f", 0, 0.5, 0.5], ["Hf", "1g", 0.5, 0, 0.5], ["Te", "2m", 0.2721, 0, 0.7132], ["Te", "2n", 0.2925, 0.5, 0.2972]], "relaxed_in": "r²SCAN+rVV10", "before_relaxation": {"source": "a calculated one from the Alexandria database", "space_group": "P2/m", "cell": {"a": 8.004, "b": 4.454, "c": 8.574, "beta": 106.82}, "sites": [["K", "1a", 0, 0, 0], ["K", "1e", 0.5, 0.5, 0], ["Sr", "1f", 0, 0.5, 0.5], ["Hf", "1g", 0.5, 0, 0.5], ["Te", "2m", 0.2728, 0, 0.71], ["Te", "2n", 0.2946, 0.5, 0.3005]]}}, "notes_on_the_results": {"notes": ["With a gap as narrow as this crystal's, r²SCAN+rVV10 can put the wrong valley lowest, as it does in Ge.", "Through its 6 Te, Sr shares edges with 2 Sr and 4 Hf. Through its 6 Te, Hf shares edges with 4 Sr and 2 Hf. That count leaves out K.", "The formation energy is relative to bcc K, fcc Sr (ferromagnetic in r²SCAN+rVV10, unlike the real metal; the moments lower that metal by about 8 meV per Sr atom), hcp Hf and trigonal Te.", "No moments survive from a start with parallel spins.", "The band gap is direct, at Γ."], "on_the_method": {"known_error": "On compounds with a large volume per atom in our tests, it missed measured formation enthalpies by 0.06 eV per atom and volumes by 1.7% on average. Its competing phases and elements may have used any of our builds. Put on one zero, their energies agreed within 0.13 meV per atom in nine of ten, but about one magnetic run in fifty ended in another state."}}, "run_times": {"relaxation_and_ground_state": ["The learned potential PET-MAD, first guess at the structure, which DFT may not use (8 atoms): 14 s on 4 vCPUs (AMD EPYC).", "r²SCAN+rVV10 single point, 2 runs (8 atoms): 12 s (32 k-points, spin-polarised) and 19 s (48 k-points) on 4 vCPUs.", "r²SCAN+rVV10 single point (8 atoms, 192 k-points): 13 s on 16 vCPUs (Intel Xeon).", "r²SCAN+rVV10 relaxation, 2 runs (8 atoms): 13 s (140 k-points, 3 steps) and 14 s (72 k-points, 6 steps) on 16 vCPUs (Intel Xeon).", "r²SCAN+rVV10 single point with band energies (8 atoms, 80 k-points, bands at 137 k-points): 19 s on 16 vCPUs (Intel Xeon).", "r²SCAN+rVV10 single point with band energies (8 atoms, 80 k-points, bands at 5 k-points): 11 s on 4 vCPUs (AMD EPYC).", "r²SCAN+rVV10+SOC single point with band energies, 2 runs (8 atoms, 48 k-points): 15 s (bands at 12 k-points) and 23 s (with a search for the band edges over many further k-points) on 16 vCPUs (Intel Xeon).", "Together these used 30 vCPU-minutes."]}}